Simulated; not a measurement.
{"formula": "K3Na2AlF9", "space_group": "P-3m1", "property": "Bader charges", "method": {"name": "r²SCAN, with Bader's analysis of the density", "program": "our DFT code", "known_error": "In our tests on over 100 crystals, our DFT code's and VASP's mean charges of an element differed by 0.01 e in the median, and by about 0.3 e at most, in perchlorates, where our DFT code's match a calculation with all the electrons."}, "notes": ["Sites are numbered by element in the order of the structure's list, and are given only where an element's atoms differ by 0.05 e or more.", "A Bader charge is not an oxidation state: in a salt it's usually smaller, and in an alloy it also counts how the atoms share the space.", "Our own script averages the atoms' charges, and gives any maximum of the density on a bond between two like atoms of a non-metal or metalloid to those atoms.", "Electrons between the atoms, as in an electride, count as an atom's unless the density has a maximum there.", "The remaining notes are on the crystal's structure and ground state.", "r²SCAN can give a metal moments that are too large, or that the real one lacks, and can choose the wrong order."], "caution": "The crystal's structure or ground state is in some doubt; see the notes after the results.", "values": {"mean_charges_e": {"K": 0.9, "Na": 0.89, "Al": 2.64, "F": -0.79}, "charges_of_unlike_sites_e": {"F1": -0.6, "F2": -0.89}, "mean_basin_volumes_Å3": {"K": 18.9, "Na": 7.2, "Al": 3.0, "F": 15.0}}, "structure": {"cell": {"a": 5.718, "c": 7.389}, "sites": [["K", "1a", 0, 0, 0], ["K", "2d", "1/3", "2/3", 0.3292], ["Na", "2d", "1/3", "2/3", 0.8014], ["Al", "1b", 0, 0, 0.5], ["F", "3e", 0.5, 0, 0], ["F", "6i", 0.149, 0.851, 0.6413]], "relaxed_in": "r²SCAN", "starting_structure": "a calculated one from the Alexandria database"}, "ground_state": {"method": "r²SCAN", "program": "our DFT code", "energy_above_hull_meV_per_atom": 44, "magnetic_order": "ferromagnetic", "kind_of_order_is_decided_in_this_method": false}, "notes_on_the_results": {"notes": ["The remaining notes are on the crystal's structure and ground state.", "The magnetic order is undecided, since the lowest states are too close to rank with confidence.", "The ground state's Fermi level lies about 0.2 eV below a gap of about 7.7 eV, with 1 hole between them for every 15 atoms. The crystal's carriers and moments are those of holes in its anions' p bands. A functional without exact exchange spreads such holes too far, and so can a hybrid on the same symmetric structure. A real crystal would probably trap them, on single anions or in bonds between two, and not be a magnetic metal."]}, "run_times": {"this_property": ["Our DFT code, r²SCAN single point with Bader charges (15 atoms, 486 k-points, spin-polarised): 19 s on 16 vCPUs (AMD EPYC)."]}}